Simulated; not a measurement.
{"formula": "HgGa4As4Se", "space_group": "R3m", "property": "point defect", "of": {"defect": "F on Se's site"}, "method": {"name": "r²SCAN+rVV10 supercell at one k-point, searched from several starting structures in PBEsol, corrected for its size, and set against HSE06's band edges", "program": "VASP 6.6.1, with our DFT code for the band edges and the permittivity, and pydefect 0.10.1 for the correction"}, "notes": ["Charges from +1 to −1 were calculated, in a supercell of 70 atoms whose images lie 10.7 Å apart. There, at one mean-value k-point, away from Γ, VASP relaxed twelve defect structures with PBEsol, and then, with r²SCAN+rVV10, the best at each charge that the defect held. A relaxation stops, often at its first step in the second functional, once it is predicted to gain under 4 meV more in the first or 8 meV in the second, and that gain is counted. One that runs out of steps may have up to 50 meV left. The size correction (after Kumagai and Oba) uses a static permittivity of 14.7 to 15.8 by axis.", "F₂ is taken as no richer than at 1000 K and 1 bar, and all else is at 0 K.", "Only the nearest neighbours are listed, so longer bonds may be left out.", "The remaining notes are on the crystal's structure and ground state.", "Without spin–orbit coupling, a narrow gap in r²SCAN+rVV10 of a compound of Sb, Te, Hg or Tl can be too wide as well as too narrow.", "With spin–orbit coupling a gap in r²SCAN+rVV10 is usually too narrow, so it needn't be nearer the real one than the gap without."], "structure": {"cell": {"a": 4.026, "c": 50.365}, "sites": [["Hg", "3a", 0, 0, 0], ["Ga", "3a", 0, 0, 0.1949], ["Ga", "3a", 0, 0, 0.3992], ["Ga", "3a", 0, 0, 0.5925], ["Ga", "3a", 0, 0, 0.7971], ["As", "3a", 0, 0, 0.0503], ["As", "3a", 0, 0, 0.2436], ["As", "3a", 0, 0, 0.4479], ["As", "3a", 0, 0, 0.8457], ["Se", "3a", 0, 0, 0.6402]], "relaxed_in": "r²SCAN+rVV10", "starting_structure": "a calculated one, made by putting other elements into a structure from the Materials Project or the Crystallography Open Database and relaxing it with the learned potential PET-OMat"}, "values": {"host_band_gap_eV": 0.98, "stable_charges": [1, -1], "transition_levels": [{"charges": "+1/-1", "above_valence_band_eV": 0.57, "below_conduction_band_eV": 0.42}], "formation_energy_with_fermi_level_at_valence_band_top_eV": {"+1": 0.25, "0": 1.17, "-1": 1.39}, "formation_energy_with_fermi_level_in_mid_gap_eV": 0.74, "growth_for_these_energies": {"favours_the_defect": "most", "chemical_potentials_from_elements_at_0_K_eV": {"F": -3.63, "Se": -0.6}, "in_equilibrium_with": ["the phases into which the crystal would decompose, in its place", "elemental As", "elemental Hg", "solid GaAs from the Materials Project", "solid HgGa₂Se₄ from the Materials Project", "solid GaF₃ from the Materials Project"]}, "capture_of_a_carrier": {"charge_before": 0, "captures": "electron", "zero_phonon_line_eV": 0.77, "relaxation_energy_eV": 0.23, "mean_phonon_energy_meV": 22, "huang_rhys_factor": 10.5, "classical_barrier_to_nonradiative_capture_eV": 0.31, "emission_peak_if_radiative_eV": 0.54, "emission_width_at_300_K_eV": 0.26}}, "ground_state": {"method": "r²SCAN+rVV10", "program": "our DFT code", "energy_above_hull_meV_per_atom": 17, "magnetic_order": "none"}, "notes_on_the_results": {"notes": ["Aligned by the mean electrostatic potential, HSE06's valence-band top lies 0.18 eV below r²SCAN+rVV10's, and its conduction-band bottom 0.26 eV above r²SCAN+rVV10's, whose gap is 0.55 eV with the supercell's settings. These values leave out spin–orbit coupling, which narrows the ground state's gap by 0.11 eV. Unless it is said below, a deep level stays put while those edges move, so its depth changes by that edge's shift.", "The level (+1/−1) takes more than one electron at once (negative U), and there the charge 0 lies 0.35 eV higher.", "At a charge of +1, it has 1 Ga at 1.86 Å, where Se had 1 Ga at 2.40 Å and 3 Hg at 2.68 Å (of which 3 Hg are now 3.04 Å away), and lies 0.5 Å off the site. At a charge of −1, it has 1 Ga at 1.82 Å and 3 Hg at 2.75 Å, where Se had 1 Ga at 2.40 Å and 3 Hg at 2.68 Å, and lies 0.9 Å off the site.", "These energies put the crystal 17 meV per atom above its competing phases of other formulas, which is within the functional's error, so it is taken as level with them, which narrows the chemical potentials' range or fixes them.", "At a charge of 0 the defect can capture an electron from the conduction-band bottom, which frees 0.77 eV. The atoms then move, by 3.9 amu^½ Å in mass-weighted distance, and give 0.23 eV to phonons, so the emission peaks at 0.54 eV. Of that relaxation, 0.03 eV is the correction for the cell's size, mostly for the ions' polarisation beyond it. The motion and its forces are only those within the cell. By the forces that set off that motion, the phonons' mean energy is 22 meV, and so the Huang–Rhys factor is 11. That makes the band 0.17 eV wide at half its height in the cold, and 0.26 eV at 300 K. The two states' parabolas cross 0.31 eV up, which is the classical barrier to capture without light. Any error in HSE06's gap passes into these energies. This capture is at the level (0/−1), 0.22 eV above the valence-band top and 0.77 eV below the conduction-band bottom. That isn't among the levels above, since the state at a charge of 0 misses being stable by 0.35 eV where it comes nearest. In that state, with one unpaired electron and 59% of the atoms' spin on three As and three Hg, it has 1 Ga at 1.85 Å and 3 Hg at 2.72 Å, where Se had 1 Ga at 2.40 Å and 3 Hg at 2.68 Å, and lies 0.7 Å off the site. Stiff modes rule the phonons' mean energy, so the Huang–Rhys factor is a lower bound. In our tests in GaN, this method's emission peaks were 0.15 to 0.9 eV too low."], "on_the_method": {"known_error": "Twenty donors' levels were 0.15 eV from measured ones on average, but the seven deeper than 0.1 eV were 0.4 off and the worst 1.4; formation energies were 0.5 eV off for Schottky and Frenkel pairs, nearly all in halides, and a like calculation of neutral oxygen vacancies was 0.8 eV off."}}, "run_times": {"this_property": ["Our DFT code, r²SCAN single point, 2 runs (10 atoms): 11 s (49 k-points) and 15 s (196 k-points) on 4 vCPUs (AMD EPYC).", "Our DFT code, r²SCAN single point with band energies (10 atoms, 121 k-points, bands at 88 k-points): 20 s on 16 vCPUs (AMD EPYC).", "Our DFT code, r²SCAN single point with band energies (10 atoms, 121 k-points, bands at 3 k-points): 15 s on 4 vCPUs (AMD EPYC).", "Our DFT code, HSE06 single point (10 atoms, 100 k-points): 1.9 min on 16 vCPUs (AMD EPYC).", "Our DFT code, r²SCAN single point with band energies (10 atoms, 100 k-points, bands at 4 k-points): 12 s on 4 vCPUs (AMD EPYC).", "Our DFT code, r²SCAN DFPT Γ-point phonons, permittivity and Born charges with their ground state (10 atoms, 196 k-points, further k-points of its own for the field's response): 3.1 min on 16 vCPUs (AMD EPYC).", "pydefect, finite-size charge corrections, 13 runs: 2 to 3 s each on 4 vCPUs (AMD EPYC), summing to 27 s.", "Its runs, timed or not, include those on the perfect crystal, and any on an element, but not those behind its hull of competing phases."]}}